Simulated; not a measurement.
{"formula": "La3GdCu2O8", "space_group": "P4mm", "property": "Bader charges", "method": {"name": "r²SCAN+U (U = 3 eV on Cu), with Bader's analysis of the density", "program": "our DFT code", "known_error": "In our tests on over 100 crystals, our DFT code's and VASP's mean charges of an element differed by 0.01 e in the median, and by about 0.3 e at most, in perchlorates, where our DFT code's match a calculation with all the electrons."}, "notes": ["Sites are numbered by element in the order of the structure's list, and are given only where an element's atoms differ by 0.05 e or more.", "A Bader charge is not an oxidation state: in a salt it's usually smaller, and in an alloy it also counts how the atoms share the space.", "Our own script averages the atoms' charges, and gives any maximum of the density on a bond between two like atoms of a non-metal or metalloid to those atoms.", "The remaining notes are on the crystal's structure and ground state.", "In our tests on ten oxides and oxychlorides of divalent Cu, the gap in r²SCAN with a U missed measured ones by 0.4 eV on average, and was from 1.0 too narrow to 0.4 too wide.", "r²SCAN+U can choose the wrong magnetic order, or give one to a crystal that really has none."], "values": {"mean_charges_e": {"La": 2.11, "Gd": 2.14, "Cu": 1.04, "O": -1.32}, "charges_of_unlike_sites_e": {"O1": -1.27, "O2": -1.35, "O3": -1.28, "O4": -1.37}, "mean_basin_volumes_Å3": {"La": 17.7, "Gd": 14.3, "Cu": 12.2, "O": 13.0}}, "structure": {"cell": {"a": 3.97, "c": 12.412}, "sites": [["La", "1a", 0, 0, 0], ["La", "1a", 0, 0, 0.3018], ["La", "1b", 0.5, 0.5, 0.5097], ["Gd", "1b", 0.5, 0.5, 0.8024], ["Cu", "1a", 0, 0, 0.6631], ["Cu", "1b", 0.5, 0.5, 0.1508], ["O", "2c", 0.5, 0, 0.1505], ["O", "2c", 0.5, 0, 0.4054], ["O", "2c", 0.5, 0, 0.6608], ["O", "2c", 0.5, 0, 0.8959]], "relaxed_in": "r²SCAN+U (U = 3 eV on Cu)", "starting_structure": "a guess, made by putting other elements into another crystal's structure, and relaxing or resizing it with learned potentials"}, "ground_state": {"method": "r²SCAN+U", "program": "our DFT code", "energy_above_hull_meV_per_atom": 7, "magnetic_order": "antiferromagnetic"}, "run_times": {"this_property": ["Our DFT code, r²SCAN+U single point with Bader charges (28 atoms, 100 k-points, spin-polarised): 4.7 min on 16 vCPUs (Intel Xeon)."]}}